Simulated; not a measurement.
{"formula": "Fe4Ni", "space_group": "Fmmm", "property": "optical response and colour of a metal", "method": {"name": "r²SCAN", "program": "dft", "known_error": "In our tests on 21 metals, its reflectance near 633 nm missed the measured one by 4 percentage points in the median, but by 19 to 28 in copper, TiN and AuAl₂, and in an earlier test by 38 in VN."}, "notes": ["The spectrum is that of independent particles, without local fields or spin–orbit coupling. The free electrons' damping isn't calculated, but taken as 0.1 eV. The transitions between bands are smeared by 0.1 eV, and their lifetimes, which would smooth peaks and dips, are left out.", "A reflectance is a flat surface's at normal incidence, and the colour is that of its mirror reflection in daylight. They and ε are means over polarisations. The film is free-standing and has that mean ε, and the sunlight is AM1.5G. The sphere is far smaller than the wavelength, and a value for a range is a mean over photon energy. The dip is the lowest clear local minimum from 390 to 750 nm, and its place is only rough.", "These are the figures of the magnetic order that is given, and can change much with that order. The plasma energy and colour can be far off if the moments are false.", "The lowest plasmon is taken as the first energy at which ε₁ rises through zero with an ε₂ under 2, or under 5 if that zero is sharp. The strongest peak of energy loss can lie far higher.", "The remaining notes are on the crystal's structure and ground state.", "r²SCAN puts the magnetic metals Cr, Fe and Co too low in energy beside many of their compounds, so one that has been made can seem unstable, most of all where that element is among its competing phases.", "r²SCAN can give a metal moments that are too large, or that the real one lacks, and can choose the wrong order."], "values": {"unscreened_plasma_energy_of_free_electrons_eV": 6.61, "least_unscreened_plasma_energy_over_polarisations_eV": 6.26, "polarisation_of_plasmon_and_onset": "none, as they are those of the mean ε", "lowest_plasmon_eV": 7.05, "interband_onset_eV": null, "reflectance_percent": {"450 nm": 52, "550 nm": 54, "633 nm": 56, "650 nm": 56}, "permittivity_at_633_nm": {"ε1": -2.7, "ε2": 19}, "dip_in_reflectance": {"wavelength_nm": 400, "reflectance_percent": 50}, "interband_ε2": {"0.5 eV": 32, "0.75 eV": 23, "1 eV": 20, "1.25 eV": 18, "1.5 eV": 18, "2 eV": 18, "3 eV": 15, "5 eV": 6.3}, "plasmonic_quality_−ε1/ε2_at_633_nm": 0.14, "colour_CIELAB": {"L*": 79, "a*": 0, "b*": 2, "C*": 2}, "sunlight_absorbed_by_an_opaque_piece_percent": 36, "daylight_through_a_10_nm_film_percent": 24, "width_of_hyperbolic_range_eV": 0.0, "absorption_of_a_small_sphere_in_water_um2_per_um3": {"400 to 700 nm": 15, "700 to 1350 nm": 5.9}, "mean_interband_ε2_from_800_to_2500_nm": 21}, "structure": {"cell": {"a": 2.955, "b": 3.959, "c": 19.691}, "sites": [["Fe", "8i", 0, 0, 0.1991], ["Fe", "8i", 0, 0, 0.4024], ["Ni", "4a", 0, 0, 0]], "relaxed_in": "r²SCAN", "starting_structure": "a calculated one from the Alexandria database"}, "ground_state": {"method": "r²SCAN", "program": "dft", "energy_above_hull_meV_per_atom": 36, "magnetic_order": "ferromagnetic"}, "notes_on_the_results": {"notes": ["The free electrons' plasma energy is 6.61 eV (6.8 along a, 6.7 along b and 6.3 along c). With the transitions between bands, the lowest plasmon lies at 7.05 eV, where the mean ε₁ rises through zero and ε₂, with the free electrons' part, is 2.5. With such a loss a zero counts only if its width is under a fifth of its energy, and this one's width is 1.16 eV. By axis, the lowest plasmons are: 7.03 eV along a, 7.09 eV (a zero at 3.10 eV is too damped) along b and 7.05 eV along c.", "Up to 8 eV, the mean ε₂ of the transitions between bands has a local peak of 5.9 at 7.6 eV. It is already over 1 at 0.3 eV, the lowest energy that is looked at, so no onset is given. A clear window, in which it stays under 1 just above the plasmon, is looked for only where the plasmon lies under 5 eV.", "At 633 nm, depending on the polarisation, it reflects 57% along a, 56% along b and 54% along c, a contrast of 4 points by the unrounded values.", "The absorption of a small sphere of it in water has no strong, clear peak between 0.5 and 5 eV, but rises to 81 μm² per μm³ by 5 eV. The sphere's plasmon needs ε₁ near −3.5 and a small ε₂.", "From 3.11 eV to 3.19 eV, ε₁ is negative for one polarisation and positive for another, and that is the widest of several such stretches. But to count as hyperbolic it has to be larger in size than ε₂ in both, and no such range is 0.05 eV wide. Within that stretch it comes nearest at 3.16 eV, where ε is −1.9 + 15i along a, 0.17 + 15i along b and −0.46 + 15i along c."]}, "run_times": {"this_property": ["r²SCAN single point with independent-particle optics (5 atoms, 1,600 k-points, 45 empty bands, spin-polarised): 30 min on 4 vCPUs (AMD EPYC)."]}}